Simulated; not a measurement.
{"formula": "Cs2Zn5(HPO4)6·4H2O", "space_group": "P-1", "property": "spin–orbit splittings at the band edges", "method": {"name": "r²SCAN with spin–orbit coupling", "program": "dft", "known_error": "In our tests on 11 semiconductors with no atom heavier than tellurium, r²SCAN's split-off energies were typically 5% under the measured ones (in Carrier and Wei, arXiv:cond-mat/0403409), while its gaps are usually too narrow, and its spin splittings have had only one test against measurement (Sakano et al., arXiv:1205.3005)."}, "notes": ["The bands, and so the gap, were made self-consistent with spin–orbit coupling, with no atom moved.", "The crystal has an inversion, which with time reversal keeps every level twofold, so no band's spins are split.", "Coordinates of k are in the reciprocal axes of the conventional cell.", "The remaining notes are on the crystal's structure and ground state.", "The gap in r²SCAN+rVV10 is typically 20 to 30% too narrow, by our tests."], "caution": "The crystal's structure or ground state is in some doubt; see the notes after the results.", "structure": {"cell": {"a": 8.27, "b": 9.663, "c": 9.889, "alpha": 111.15, "beta": 111.89, "gamma": 97.14}, "sites": [["Cs", "2i", 0.4795, 0.9934, 0.7665], ["Zn", "1a", 0, 0, 0], ["Zn", "2i", 0.0508, 0.6631, 0.223], ["Zn", "2i", 0.4287, 0.3279, 0.5729], ["H", "2i", 0.0382, 0.8762, 0.5249], ["H", "2i", 0.1043, 0.8385, 0.786], ["H", "2i", 0.1477, 0.7603, 0.9029], ["H", "2i", 0.1283, 0.5504, 0.6457], ["H", "2i", 0.2108, 0.2684, 0.0509], ["H", "2i", 0.2416, 0.2695, 0.2166], ["H", "2i", 0.4171, 0.5645, 0.8956], ["P", "2i", 0.1271, 0.0139, 0.3649], ["P", "2i", 0.2262, 0.5487, 0.4628], ["P", "2i", 0.3163, 0.5633, 0.072], ["O", "2i", 0.0219, 0.898, 0.6267], ["O", "2i", 0.0388, 0.5251, 0.3272], ["O", "2i", 0.0701, 0.8637, 0.3798], ["O", "2i", 0.1244, 0.9781, 0.2027], ["O", "2i", 0.1526, 0.8599, 0.9004], ["O", "2i", 0.1831, 0.3991, 0.9638], ["O", "2i", 0.2243, 0.2023, 0.1077], ["O", "2i", 0.2217, 0.6124, 0.6319], ["O", "2i", 0.2378, 0.6821, 0.1538], ["O", "2i", 0.2674, 0.393, 0.424], ["O", "2i", 0.3117, 0.1146, 0.5101], ["O", "2i", 0.3696, 0.6313, 0.9658], ["O", "2i", 0.3702, 0.6781, 0.4823], ["O", "2i", 0.4892, 0.5528, 0.1961]], "relaxed_in": "r²SCAN+rVV10", "starting_structure": "a calculated one from the Materials Project"}, "values": {"r²SCAN_gap_without_the_coupling_eV": 5.09, "r²SCAN_gap_with_the_coupling_eV": 5.09, "valence_top_at": "near k = (0.21, −0.25, 0.5)", "conduction_bottom_at": "Γ", "valence_spin_splitting_meV": 0, "valence_spin_splitting_coefficient_α_eV_Å": 0, "conduction_spin_splitting_meV": 0, "conduction_spin_splitting_coefficient_α_eV_Å": 0}, "ground_state": {"method": "r²SCAN+rVV10", "program": "dft", "energy_above_hull_meV_per_atom": 4, "magnetic_order": "none"}, "notes_on_the_results": {"notes": ["Without the coupling, neither edge is a threefold level that lies clear of the other bands, so no split-off energy is given.", "The remaining notes are on the crystal's structure and ground state.", "Learned potentials relaxed some other structures of this formula and put them higher, and DFT didn't calculate them, so one may still be lower."]}, "run_times": {"this_property": ["r²SCAN single point, 2 runs (55 atoms): 13 s (18 k-points) and 29 s (64 k-points) on 16 vCPUs (AMD EPYC).", "r²SCAN single point with band energies, 2 runs (55 atoms, 18 k-points): 33 s (bands at 53 k-points) and 39 s (bands at 77 k-points) on 16 vCPUs (AMD EPYC).", "r²SCAN+SOC single point with band energies (55 atoms, 18 k-points, with a search for the band edges over many further k-points): 46 s on 16 vCPUs (AMD EPYC).", "Together these used 43 vCPU-minutes."]}}